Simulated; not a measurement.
{"formula": "Ca3Pt4Al7", "space_group": "C2/m", "property": "orbital make-up of the electronic states", "method": {"name": "r²SCAN, with Löwdin's projections of the states", "program": "our DFT code", "known_error": "In our tests on 61 crystals, our DFT code and VASP agreed within 0.05 eV on a centre and 1 point on a share nine times in ten, but another choice of orbitals often changes a share by 10 to 60% of itself, and typically moves a centre by 0.1 eV, or by 0.3 for an early metal's d and 0.7 for a metal's p."}, "notes": ["Our DFT code projects the states on free atoms' orbitals, made orthogonal by Löwdin's method, and our own script averages over energy, so counts and shares are approximate.", "A shell's centre is the mean energy of the middle 80% of its filled states, over all its element's atoms, and its marks are the means around their 10% and 90% points. Its count includes its share of the bonds, so a formally empty shell has one too.", "Energies are from the Fermi level, and states are counted down to −12 eV, or −17 for Al 3p. A shell may have gaps between its marks, so its centre is a mean and needn't be a level. Weight in a distant band can pull a mark far out, and the centre too.", "Densities of states are of both spins, and are converged to about 5%, except beside narrow peaks and in dips. Those at the Fermi level are averaged over about 0.1 eV, so beside a steep edge they take in its tail.", "The rest of the states lies in shells that aren't named, such as most elements' outer s, or in no orbital, as between the atoms. Most metals' empty p shells aren't projected on, so their neighbours' counts and shares take in part of that weight.", "The empty d shell of Ca is projected on for the shares, and not for the counts.", "The d shell of Ca is wide enough to take in part of the neighbours' states, so its weight at the Fermi level can be too high.", "These states are calculated without spin–orbit coupling, which would split Pt 5d."], "structure": {"cell": {"a": 15.522, "b": 4.278, "c": 9.389, "beta": 124}, "sites": [["Ca", "2a", 0, 0, 0], ["Ca", "4i", 0.3053, 0, 0.3003], ["Pt", "4i", 0.1151, 0, 0.8347], ["Pt", "4i", 0.3386, 0, 0.7141], ["Al", "2c", 0, 0, 0.5], ["Al", "4i", 0.1558, 0, 0.4236], ["Al", "4i", 0.3171, 0, 0.9758], ["Al", "4i", 0.497, 0, 0.704]], "relaxed_in": "r²SCAN", "starting_structure": "a calculated one from the Alexandria database"}, "values": {"filled_shells": {"Pt 5d": {"electrons_per_atom": 9.2, "centre_eV": -3.9, "lower_mark_eV": -5.2, "upper_mark_eV": -2.4}, "Al 3p": {"electrons_per_atom": 2.3, "centre_eV": -3.39, "lower_mark_eV": -7.1, "upper_mark_eV": -0.5}}, "states_at_the_fermi_level_per_eV_per_atom": 0.36, "mean_states_per_eV_per_atom_in_ranges_from_the_fermi_level": {"−1.5 to 0 eV": 0.4, "−0.3 to 0 eV": 0.38, "0 to 0.3 eV": 0.39, "0 to 1.5 eV": 0.37}, "shares_at_the_fermi_level_percent": {"Al 3p": 50, "Ca 3d": 18, "Pt 5d": 16, "the rest": 16}, "states_at_the_fermi_level_per_eV_per_atom_of_its_element": {"Ca 3d": 0.3, "Pt 5d": 0.19, "Al 3p": 0.36}}, "ground_state": {"method": "r²SCAN", "program": "our DFT code", "energy_above_hull_meV_per_atom": 48, "magnetic_order": "none"}, "notes_on_the_results": {"notes": ["Within 1.5 eV of the Fermi level the density of states, per eV and atom and averaged over about 0.1 eV, is highest (0.46) at −1.00 eV. Within 1.5 eV of the Fermi level it is lowest (0.33) at +0.75 eV."]}, "run_times": {"this_property": ["Our DFT code, r²SCAN single point with density of states, 2 runs (14 atoms, 9×9×9 k-mesh, 17×17×17 k-mesh for the density of states): 2.1 to 2.3 min each on 16 vCPUs (AMD EPYC).", "Of these, the runs added for the analysis of the shells (methods run: r²SCAN) used 34 vCPU-minutes.", "Of these, the runs added for the analysis of the Fermi level (methods run: r²SCAN) used 37 vCPU-minutes.", "A calculation may also rest on runs that weren't added for it."]}}